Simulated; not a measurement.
{"material": "amorphous Al₅₉Zr₄₁ oxide", "nominal_atomic_percent": {"Al": 21.81, "O": 63.03, "Zr": 15.16}, "how_its_cells_were_made": "The learned potential PET-MAD-S 1.6 cooled 6 melts of about 100 atoms (starting temperature 3400 to 4000 K) at 74 to 89 K/ps, with its pressure corrected to DFT's, to 45% of their starting temperature, and then to 300 K in a few ps. VASP, in r²SCAN+rVV10 without spin, then relaxed each glass's atoms and volume at 0 K. Springs kept the hot anions from pairing. So fast a quench leaves more disorder than a real glass has, and the composition may really crystallise or unmix.", "cell": "Number 2 of 6. One cell's values scatter about the glass's.", "atoms_in_the_cell": {"Al": 22, "O": 63, "Zr": 15}, "structure": {"method": "A learned potential's quench, last relaxed in r²SCAN+rVV10 by our DFT code.", "cubic_cell_side_angstrom": 10.443, "positions_angstrom": {"Al": [[5.41, 4.27, 5.14], [2.37, 5.25, 0.22], [9.3, 7.18, 1.45], [8.51, 9.73, 2.56], [10.39, 4.49, 1.26], [10.1, 7.19, 4.06], [7.52, 5.29, 0.11], [4.86, 3.65, 0.0], [9.62, 9.69, 6.45], [2.71, 6.12, 5.31], [1.71, 6.41, 2.75], [1.51, 8.13, 0.14], [9.42, 7.14, 6.85], [0.99, 5.14, 8.2], [2.45, 2.75, 8.6], [4.9, 0.84, 7.72], [6.77, 8.76, 6.77], [3.83, 5.28, 7.7], [9.4, 1.69, 2.95], [7.12, 6.33, 5.28], [5.69, 9.16, 1.23], [5.96, 7.12, 9.15]], "O": [[8.46, 0.39, 3.93], [8.65, 4.53, 1.21], [4.12, 5.17, 0.51], [9.96, 5.55, 7.27], [3.11, 10.32, 4.02], [6.63, 3.55, 10.38], [2.23, 9.84, 6.5], [3.97, 4.88, 5.91], [4.59, 6.87, 8.09], [5.99, 2.0, 6.74], [10.0, 8.23, 5.52], [7.8, 1.96, 1.91], [1.38, 1.46, 9.38], [2.11, 9.58, 0.88], [0.89, 3.39, 5.02], [0.73, 1.18, 3.97], [3.45, 7.72, 5.6], [8.57, 2.88, 9.19], [9.67, 8.58, 7.93], [6.05, 5.45, 3.94], [6.47, 5.53, 1.54], [2.33, 6.88, 1.07], [3.29, 1.83, 7.29], [3.85, 10.12, 8.85], [6.83, 8.61, 8.65], [7.9, 10.14, 6.44], [3.35, 6.1, 3.47], [8.96, 0.39, 9.48], [6.01, 1.3, 9.12], [4.83, 0.26, 1.25], [0.57, 5.14, 10.09], [8.57, 3.03, 4.08], [9.96, 0.14, 2.0], [0.88, 3.36, 7.74], [7.71, 7.18, 6.79], [10.36, 6.07, 2.26], [10.42, 2.89, 2.09], [5.12, 3.07, 1.85], [6.76, 4.72, 6.23], [2.17, 6.05, 7.08], [5.97, 2.85, 4.21], [2.61, 4.61, 8.95], [6.3, 7.95, 5.13], [1.08, 6.04, 4.5], [6.93, 5.62, 8.95], [1.89, 7.93, 8.95], [7.41, 9.7, 1.09], [8.12, 7.02, 0.19], [10.23, 8.26, 0.4], [1.81, 4.54, 1.82], [3.57, 2.54, 10.03], [4.94, 4.03, 8.45], [5.1, 8.37, 2.71], [5.33, 7.71, 0.29], [3.29, 2.44, 4.4], [2.58, 1.49, 2.01], [5.78, 0.33, 4.22], [8.63, 2.73, 6.68], [8.81, 8.04, 2.92], [8.84, 5.94, 4.75], [1.08, 8.17, 3.16], [5.14, 9.69, 6.72], [0.06, 0.73, 6.65]], "Zr": [[6.84, 3.6, 8.01], [4.79, 6.41, 2.05], [2.05, 1.14, 5.72], [4.67, 9.02, 4.65], [7.48, 1.54, 10.39], [8.62, 8.84, 9.62], [3.18, 8.47, 7.6], [4.55, 1.49, 3.09], [1.73, 3.0, 3.18], [3.15, 0.63, 0.02], [9.65, 4.15, 5.58], [7.34, 1.52, 5.27], [10.07, 1.83, 8.33], [1.41, 10.1, 2.73], [7.0, 3.79, 2.52]]}}, "density": {"method": "The volume that VASP's r²SCAN+rVV10 gave after the learned potential's quench.", "known_error": "It was 4% from the measured density (root mean square) in 45 oxide glasses and dense films.", "g_per_cm3": 4.33}, "thermal_conductivity": {"method": "Calculated by the harmonic theory of Allen and Feldman, in r²SCAN+rVV10 without spin, by our plane-wave PAW DFT code. That relaxed the cell's atoms again at its volume, to 0.003 eV/Å, and found its force constants by perturbation theory, at 500 eV and Γ. They were interpolated to 4×4×4 wavevectors, with the long-ranged forces of the Born charges. A mode's diffusivity sums its couplings to the others by the heat flux, and we gave that sum's delta function a Gaussian's standard deviation of 1.4 meV, which is four spacings of the lower half of the modes. The modes have Bose–Einstein statistics, and the structure is frozen at every temperature. Anharmonicity, the long free paths of sound waves, any electrons' heat and a film's interfaces are left out.", "known_error": "It usually reads low, and it failed its check on films. For about 55 bulk oxide glasses at room temperature, it gave a median 0.8 of the measured value, and 0.65 to 1.1 for eight in ten. About a quarter of those were measured as diffusivities, which we multiplied by our own heat capacities. For 19 oxide and nitride films the median was 0.8 too, but that range was 0.5 to 1.6, and it predicted the changes between one laboratory's films no better than assuming none. In–Zn and In–Ga–Zn oxides read 0.45 to 0.75, and no oxide of Hf or Zr could be checked. Other temperatures are nearly unchecked, and the cold values can be much lower still, as Si₃N₄'s was at 100 K.", "at_300_k_w_per_m_k": 1.19, "along_x_y_and_z_at_300_k_w_per_m_k": [1.18, 1.18, 1.19], "by_temperature_w_per_m_k": {"100 K": 0.484, "150 K": 0.738, "200 K": 0.935, "250 K": 1.08, "300 K": 1.19, "400 K": 1.32, "500 K": 1.4, "600 K": 1.45}}, "dielectric_response": {"method": "Perturbation theory in r²SCAN+rVV10 by our DFT code, on a shifted 2×2×2 mesh, with the ions' part from the harmonic modes at Γ. One soft mode can dominate that part in a cell.", "known_error": "These weren't themselves checked against measurements. In 356 oxide cells both constants were a median 2% above those of a method in VASP, whose static constant erred by about 25% against measured oxides. That one was 1.6 to 1.8 times too high for five of nine films with much La or Zr, and only 0.4 to 0.6 of the four highest measured constants, those of Nb₂O₅, SrTa₂O₆, LaLuO₃ and a bismuth borate.", "electronic_dielectric_constant": 3.69, "static_dielectric_constant": 16.6, "mean_born_charges_e": {"Al": 2.97, "O": -2.2, "Zr": 4.86}}, "run_times": ["r²SCAN+rVV10 relaxation, perturbation theory with a field and Allen–Feldman sums in our DFT code (100 atoms): 448 s on 16 vCPUs (AMD EPYC)."]}